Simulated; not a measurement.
{"formula": "AgFeBrCl3", "space_group": "P1", "property": "orbital make-up of the electronic states", "method": {"name": "r²SCAN+U+rVV10 (U = 2.5 eV on Fe), with Löwdin's projections of the states", "program": "our DFT code", "known_error": "In our tests on eleven compounds of Cr to Ni, VASP's U, which acts on other orbitals than our DFT code's, gave the d states 1 to 9 points more of the valence edge, in one made the lowest empty state another band's, and moved the d states' centre up by up to 0.4 eV and the anion's p down by up to 0.6 in the five where those were compared, while another choice of orbitals often changes a share by 10 to 60% of itself."}, "notes": ["Our DFT code projects the states on free atoms' orbitals, made orthogonal by Löwdin's method, and our own script averages over energy, so counts and shares are approximate.", "A shell's centre is the mean energy of the middle 80% of its filled states, over all its element's atoms, and its marks are the means around their 10% and 90% points. Its count includes its share of the bonds, so a formally empty shell has one too.", "Energies are from the valence-band top, and states are counted down to −12 eV, or −17 for Br 4p and Cl 3p. A shell may have gaps between its marks, so its centre is a mean and needn't be a level. Weight in a distant band can pull a mark far out, and the centre too.", "The U lowers the filled states of the shell that it acts on and raises the empty ones, so these figures depend on its size.", "The shares of the highest filled and the lowest empty state are means over any states that are degenerate with them. Those within 0.3 eV can differ, since a flatter band nearby can outweigh that state.", "The rest of the states lies in shells that aren't named, such as most elements' outer s, or in no orbital, as between the atoms. Most metals' empty p shells aren't projected on, so their neighbours' counts and shares take in part of that weight.", "These states are calculated without spin–orbit coupling, which would split Br 4p.", "The remaining notes are on the crystal's structure and ground state.", "In our tests on five chlorides and bromides, the gap in r²SCAN with a U was up to 1.5 eV too narrow.", "r²SCAN+U+rVV10 can choose the wrong magnetic order, or give one to a crystal that really has none."], "structure": {"cell": {"a": 5.576, "b": 5.566, "c": 6.545, "alpha": 113.77, "beta": 113.99, "gamma": 92.06}, "sites": [["Ag", "1a", 0, 0, 0], ["Fe", "1a", 0.7529, 0.2416, 0.5026], ["Br", "1a", 0.1546, 0.5872, 0.7472], ["Cl", "1a", 0.4348, 0.3815, 0.272], ["Cl", "1a", 0.6137, 0.1479, 0.7411], ["Cl", "1a", 0.8494, 0.8779, 0.2747]], "relaxed_in": "r²SCAN+U+rVV10 (U = 2.5 eV on Fe)", "starting_structure": "a calculated one from the Open Quantum Materials Database"}, "values": {"filled_shells": {"Ag 4d": {"electrons_per_atom": 9.9, "centre_eV": -1.63, "lower_mark_eV": -3.2, "upper_mark_eV": -0.3}, "Fe 3d": {"electrons_per_atom": 5.9, "centre_eV": -5.75, "lower_mark_eV": -6.5, "upper_mark_eV": -1.8}, "Br 4p": {"electrons_per_atom": 5.5, "centre_eV": -1.76, "lower_mark_eV": -3.5, "upper_mark_eV": -0.2}, "Cl 3p": {"electrons_per_atom": 5.5, "centre_eV": -2.37, "lower_mark_eV": -3.9, "upper_mark_eV": -0.6}}, "shares_within_0.3_eV_of_the_valence_band_top_percent": {"Ag 4d": 39, "Cl 3p": 32, "Br 4p": 25, "Fe 3d": 3, "the rest": 1}, "shares_within_0.3_eV_of_the_conduction_band_bottom_percent": {"Fe 3d": 78, "Cl 3p": 13, "Br 4p": 5, "Ag 4d": 1, "the rest": 3}, "shares_of_the_highest_filled_state_percent": {"Ag 4d": 37, "Cl 3p": 31, "Br 4p": 31, "Fe 3d": 1, "the rest": 1}, "shares_of_the_lowest_empty_state_percent": {"Fe 3d": 87, "Cl 3p": 7, "Br 4p": 2, "the rest": 4}}, "ground_state": {"method": "r²SCAN+U+rVV10", "program": "our DFT code", "energy_above_hull_meV_per_atom": 59, "magnetic_order": "antiferromagnetic"}, "run_times": {"this_property": ["Our DFT code, r²SCAN+U+rVV10 single point with density of states (12 atoms, 75 k-points, 660-point k-mesh for the density of states, spin-polarised): 2.8 min on 16 vCPUs (Intel Xeon)."]}}